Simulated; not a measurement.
{"material": "amorphous SiO₂/largely crystalline HfO₂ with an oxide layer of 50% Nd and 50% W", "family": "dipole layers between amorphous silica and largely crystalline hafnia", "design": {"dopant": "W", "codopant": "Nd", "share": 50}, "added_cations_1e14_per_cm2": {"Nd": 3.63, "W": 3.63}, "method": "Learned potentials made this structure. NEP89 quenched the two films, and PET-MAD relaxed them, and then, with every mass set to 25 u, melted the middle of the stack at 5000 K, held it at 3200 K for 4.5 ps, cooled it to 1400 K in 9 ps and then to 100 K, and relaxed it. r²SCAN in our DFT code at 500 eV (PAW, Γ point, dipole correction) then relaxed it for up to 12 steps, towards 0.12 eV/Å. Atoms tagged 0 stayed where the potentials put them, and those tagged 2 moved as one body. The undoped stacks' and crystalline oxides' values were calculated beforehand in our DFT code, with the same PAW files. A threshold shift is the vacuum step of a blank, which is the same stack with a layer of HfO₂, less this stack's. The learned potential is poor for open 4f shells, so it melted La in place of Nd, and only the DFT relaxation tells the two apart. There Nd is trivalent, with its 4f electrons held in the core, so their levels are left out of the gap.", "check_against_measurements": "This method missed its check: for six elements, differences between mean shifts were 0.32 V off, where 0.25 was allowed and predicting no change gives 0.44. That supports a large change's direction, and not its size. The other quantities are unchecked. No measured shift was compared for Nd. No measured shift was compared for W.", "limits": "There is no silicon channel, gate metal or fixed charge, and the layer was put at the interface by hand. The potentials have no explicit long-range electrostatics. PET-MAD's energies favour large dipoles more than r²SCAN's do, so it probably exaggerates differences between layers. The slab's free faces can set its gap. The melt's height is fixed by an assumed volume for each oxide, which the added thickness mostly repeats.", "note": "This is one small glass. Its step scatters from glass to glass by 0.6 to 1.2 V, depending on the layer, so only the mean of many is a prediction. A state's shares are as our DFT code divides it among the atoms, and another division would give other shares.", "caution": "Some of these results are doubtful; see the notes after them.", "zero_of_the_shifts": "The blank only adds HfO₂ to HfO₂, which should shift nothing, yet its vacuum step lies 0.26 ± 0.05 V from that of the stack with no layer, for an unknown cause. So the zero of these shifts is unsure by about that much, and those from the blank were mostly more negative than the measured ones.", "threshold_shift_of_all_cells_V": {"mean": -0.322, "standard_error": 0.081, "cells": 128, "mean_from_the_stack_with_no_layer": -0.058}, "r2SCAN": {"vacuum_step_hafnia_less_silica_eV": -0.666, "slab_gap_eV": 3.592, "highest_filled_state_shares": {"Si": 0.0, "O": 0.93, "Hf": 0.01, "W": 0.01, "Nd": 0.05}, "lowest_empty_state_shares": {"Si": 0.0, "O": 0.39, "Hf": 0.02, "W": 0.56, "Nd": 0.03}, "threshold_shift_V": -0.601, "largest_force_left_eV_per_angstrom": 0.072, "dopants": {"Nd": {"effective_coordination_number": 4.43, "oxygen_bond_angstrom": 2.355, "share_of_its_oxygens_on_Si": 0.32, "share_of_its_oxygens_on_Hf": 0.32}, "W": {"effective_coordination_number": 4.45, "oxygen_bond_angstrom": 1.836, "share_of_its_oxygens_on_Si": 0.11, "share_of_its_oxygens_on_Hf": 0.44}}, "Si_O_Si_bridges": 45, "oxygens_on_one_Si": 6, "O_O_bonds": 0}, "structure_from_the_learned_potentials": {"cell_angstrom": [10.5, 10.5, 30.0], "elements": "Si O Si O O O O O O Si O O Si O O O Si O O O Si O O O Si O O O O O Si O Si Si Si Si Si Si O O O O O Si Si O O O Si O O Si O Si Si O O Si O Si O O O O Si O O O O O Si O O O O Hf O O O O Hf O O Hf O Hf Hf O O O O O Hf O Hf O Hf O Hf Hf Hf O Hf O Hf O Hf O Hf O O Hf O O Hf O Hf O O O O O O Hf Hf Hf Hf O O O O Hf O O O O O O O O O Hf O O O W O O O Nd O O W W O O O Nd O Nd O O O O O O O O Nd W", "tags": "11010110011110111000000011111010111100011100100100101001100110111001000112222112122212121111211211121212221122211211221112111221122222221111221211111111111111111111111111", "positions_angstrom": [[8.93, 4.785, 13.996], [6.616, 1.441, 15.111], [9.562, 9.841, 6.452], [8.791, 8.872, 10.058], [8.583, 8.67, 5.844], [8.078, 3.44, 14.352], [4.378, 9.336, 12.045], [3.155, 3.699, 8.007], [9.185, 4.072, 5.747], [3.567, 5.341, 11.466], [2.781, 0.02, 10.24], [10.172, 7.111, 11.38], [7.574, 7.859, 9.684], [2.905, 9.26, 7.739], [3.636, 8.11, 9.869], [6.331, 3.131, 10.201], [2.523, 9.175, 9.357], [1.441, 1.63, 7.442], [7.373, 2.01, 5.926], [2.531, 6.176, 7.457], [7.741, 3.559, 6.378], [5.068, 5.57, 7.736], [2.299, 7.861, 5.516], [6.284, 1.317, 8.198], [3.639, 0.282, 11.609], [0.992, 2.819, 9.661], [10.224, 9.831, 11.982], [4.368, 3.938, 11.783], [8.283, 0.976, 13.07], [8.574, 0.166, 7.469], [9.878, 0.731, 12.773], [7.752, 3.458, 8.034], [4.713, 8.046, 11.074], [7.237, 2.399, 9.103], [5.407, 2.759, 11.466], [7.362, 2.085, 13.83], [7.122, 0.737, 6.942], [2.515, 6.272, 5.839], [0.587, 4.054, 7.462], [9.219, 8.806, 15.27], [6.251, 2.575, 12.802], [3.429, 5.44, 9.857], [2.121, 0.061, 5.538], [1.067, 1.28, 5.874], [9.145, 5.839, 11.183], [4.037, 5.784, 5.362], [10.129, 0.573, 5.539], [0.995, 8.762, 9.803], [3.575, 5.255, 8.291], [0.416, 9.106, 6.963], [8.303, 5.896, 15.111], [7.108, 8.424, 6.543], [10.339, 2.021, 11.786], [5.492, 5.781, 6.176], [1.964, 9.177, 6.413], [6.219, 8.201, 10.508], [4.475, 6.656, 11.878], [1.657, 3.068, 8.179], [7.347, 8.009, 8.102], [10.012, 2.833, 10.386], [8.038, 6.353, 10.105], [6.373, 9.893, 6.383], [2.203, 5.146, 12.229], [2.935, 0.779, 12.949], [10.215, 8.662, 10.82], [0.985, 2.749, 5.164], [1.237, 5.369, 5.291], [8.698, 2.036, 9.813], [6.233, 7.219, 5.91], [6.572, 4.59, 5.85], [0.334, 4.105, 5.862], [9.434, 6.661, 19.252], [7.724, 9.442, 20.913], [2.423, 8.135, 23.015], [0.66, 3.202, 24.83], [4.172, 7.021, 23.302], [5.918, 5.615, 22.816], [0.604, 1.49, 21.144], [5.924, 3.832, 19.253], [7.676, 0.395, 24.767], [5.949, 10.497, 20.686], [4.168, 3.206, 24.828], [0.666, 0.393, 24.773], [4.166, 1.77, 23.304], [9.481, 1.388, 19.088], [0.672, 7.018, 23.308], [9.448, 5.303, 20.695], [7.664, 3.204, 24.826], [7.601, 6.749, 21.117], [7.709, 10.415, 17.108], [0.628, 9.445, 20.943], [0.711, 4.188, 20.882], [9.414, 4.354, 24.403], [2.432, 1.431, 19.339], [5.907, 5.299, 20.757], [2.41, 0.358, 22.818], [9.442, 0.068, 20.659], [6.438, 8.183, 14.842], [7.779, 2.745, 19.452], [2.414, 4.353, 24.403], [2.418, 0.013, 20.738], [5.916, 2.886, 23.008], [0.65, 7.969, 19.453], [4.164, 5.645, 24.77], [0.662, 1.768, 23.301], [4.178, 8.454, 24.83], [7.738, 7.959, 19.446], [0.721, 6.728, 21.143], [5.917, 4.355, 24.397], [7.672, 8.454, 24.828], [5.922, 8.138, 23.007], [4.158, 8.001, 19.443], [7.694, 4.212, 20.929], [9.415, 5.614, 22.823], [2.412, 5.348, 20.683], [2.031, 10.192, 15.913], [9.425, 9.606, 24.399], [9.426, 8.136, 23.015], [5.961, 1.251, 18.969], [4.923, 0.166, 16.652], [4.201, 9.447, 20.958], [0.677, 8.451, 24.836], [2.415, 9.112, 19.26], [4.113, 2.686, 19.523], [0.658, 2.691, 19.45], [7.667, 1.77, 23.297], [5.925, 9.603, 24.398], [5.866, 6.433, 19.077], [4.308, 1.452, 21.138], [5.919, 0.361, 22.816], [7.663, 5.647, 24.775], [7.672, 7.021, 23.303], [4.169, 0.395, 24.772], [2.413, 2.882, 23.018], [9.42, 0.361, 22.812], [2.408, 5.61, 22.82], [1.436, 5.216, 16.717], [5.944, 9.008, 19.204], [4.165, 6.73, 21.115], [3.886, 7.895, 17.321], [0.666, 5.643, 24.78], [2.423, 9.604, 24.404], [7.651, 1.48, 21.074], [9.414, 2.888, 23.01], [0.976, 7.852, 17.32], [2.44, 6.913, 16.755], [4.191, 2.926, 17.419], [4.11, 4.182, 20.934], [9.431, 3.891, 19.13], [3.73, 9.613, 14.853], [9.45, 9.159, 19.053], [7.565, 7.437, 17.311], [6.423, 1.055, 16.982], [2.52, 3.687, 16.866], [10.462, 4.455, 14.051], [1.127, 2.54, 17.292], [9.748, 4.413, 10.666], [5.965, 4.948, 17.219], [3.778, 5.35, 16.872], [1.651, 3.157, 13.193], [2.433, 3.926, 19.032], [2.801, 3.222, 15.195], [0.15, 0.998, 14.144], [7.219, 2.779, 17.338], [8.442, 5.491, 12.605], [2.413, 6.602, 19.104], [4.728, 1.358, 11.091], [2.577, 7.389, 15.076], [0.071, 0.154, 16.39], [7.926, 7.661, 15.584]]}, "structure_after_r2SCAN": {"cell_angstrom": [10.5, 10.5, 30.0], "elements": "Si O Si O O O O O O Si O O Si O O O Si O O O Si O O O Si O O O O O Si O Si Si Si Si Si Si O O O O O Si Si O O O Si O O Si O Si Si O O Si O Si O O O O Si O O O O O Si O O O O Hf O O O O Hf O O Hf O Hf Hf O O O O O Hf O Hf O Hf O Hf Hf Hf O Hf O Hf O Hf O Hf O O Hf O O Hf O Hf O O O O O O Hf Hf Hf Hf O O O O Hf O O O O O O O O O Hf O O O W O O O Nd O O W W O O O Nd O Nd O O O O O O O O Nd W", "tags": "11010110011110111000000011111010111100011100100100101001100110111001000112222112122212121111211211121212221122211211221112111221122222221111221211111111111111111111111111", "positions_angstrom": [[9.163, 4.728, 13.967], [6.718, 1.421, 14.953], [9.562, 9.841, 6.452], [8.843, 8.863, 10.038], [8.583, 8.67, 5.844], [8.124, 3.524, 14.397], [4.448, 9.204, 12.061], [3.155, 3.699, 8.007], [9.185, 4.072, 5.747], [3.574, 5.222, 11.449], [2.961, -0.004, 10.225], [10.271, 7.129, 11.334], [7.628, 7.84, 9.678], [2.905, 9.26, 7.739], [3.682, 8.055, 9.858], [6.336, 3.137, 10.152], [2.602, 9.162, 9.363], [1.441, 1.63, 7.442], [7.373, 2.01, 5.926], [2.531, 6.176, 7.457], [7.741, 3.559, 6.378], [5.068, 5.57, 7.736], [2.299, 7.861, 5.516], [6.284, 1.317, 8.198], [3.812, 0.193, 11.607], [1.042, 2.797, 9.65], [10.285, 9.856, 11.954], [4.296, 3.743, 11.674], [8.443, 1.088, 13.018], [8.574, 0.166, 7.469], [10.024, 0.768, 12.747], [7.752, 3.458, 8.034], [4.765, 7.924, 11.062], [7.272, 2.386, 9.103], [5.486, 2.693, 11.441], [7.486, 2.166, 13.758], [7.122, 0.737, 6.942], [2.515, 6.272, 5.839], [0.587, 4.054, 7.462], [9.968, 8.696, 14.999], [6.41, 2.739, 12.735], [3.388, 5.412, 9.851], [2.121, 0.061, 5.538], [1.067, 1.28, 5.874], [9.264, 5.841, 11.145], [4.037, 5.784, 5.362], [10.129, 0.573, 5.539], [1.06, 8.82, 9.795], [3.575, 5.255, 8.291], [0.416, 9.106, 6.963], [8.709, 5.861, 15.104], [7.108, 8.424, 6.543], [10.5, 2.041, 11.764], [5.492, 5.781, 6.176], [1.964, 9.177, 6.413], [6.268, 8.132, 10.505], [4.554, 6.504, 11.818], [1.657, 3.068, 8.179], [7.347, 8.009, 8.102], [10.081, 2.838, 10.388], [8.124, 6.346, 10.097], [6.373, 9.893, 6.383], [2.24, 5.024, 12.254], [3.098, 0.739, 12.912], [10.276, 8.686, 10.8], [0.985, 2.749, 5.164], [1.237, 5.369, 5.291], [8.74, 2.051, 9.831], [6.233, 7.219, 5.91], [6.572, 4.59, 5.85], [0.334, 4.105, 5.862], [10.349, 6.389, 18.957], [8.681, 9.155, 20.637], [3.371, 7.816, 22.704], [1.608, 2.882, 24.519], [5.12, 6.702, 22.991], [6.866, 5.295, 22.505], [1.513, 1.195, 20.815], [6.861, 3.531, 18.962], [8.624, 0.075, 24.456], [6.86, 10.189, 20.416], [5.116, 2.886, 24.517], [1.615, 0.073, 24.462], [5.114, 1.451, 22.992], [10.434, 1.085, 18.681], [1.62, 6.699, 22.997], [10.391, 5.009, 20.384], [8.612, 2.885, 24.515], [8.529, 6.436, 20.822], [8.314, 10.215, 16.558], [1.547, 9.148, 20.627], [1.661, 3.894, 20.568], [10.362, 4.035, 24.092], [3.376, 1.153, 19.05], [6.851, 5.012, 20.427], [3.358, 0.038, 22.507], [10.381, -0.211, 20.326], [7.1, 8.303, 14.614], [8.718, 2.468, 19.122], [3.362, 4.034, 24.092], [3.344, -0.29, 20.424], [6.864, 2.566, 22.697], [1.588, 7.677, 19.134], [5.113, 5.326, 24.458], [1.61, 1.448, 22.99], [5.126, 8.134, 24.519], [8.676, 7.696, 19.186], [1.668, 6.428, 20.823], [6.865, 4.036, 24.086], [8.62, 8.135, 24.517], [6.871, 7.818, 22.696], [5.097, 7.702, 19.137], [8.642, 3.914, 20.604], [10.363, 5.295, 22.511], [3.358, 5.055, 20.371], [2.432, 10.016, 15.83], [10.373, 9.287, 24.088], [10.374, 7.816, 22.704], [6.766, 0.959, 18.708], [5.523, -0.175, 16.549], [5.116, 9.147, 20.673], [1.625, 8.131, 24.524], [3.352, 8.811, 18.968], [5.048, 2.402, 19.248], [1.617, 2.415, 19.138], [8.615, 1.451, 22.986], [6.873, 9.284, 24.087], [6.808, 6.123, 18.73], [5.242, 1.159, 20.852], [6.868, 0.042, 22.505], [8.611, 5.327, 24.464], [8.62, 6.702, 22.991], [5.117, 0.075, 24.46], [3.361, 2.563, 22.707], [10.369, 0.041, 22.501], [3.356, 5.29, 22.509], [2.359, 4.91, 16.356], [6.871, 8.731, 18.966], [5.122, 6.431, 20.804], [4.78, 7.614, 17.034], [1.614, 5.324, 24.469], [3.372, 9.284, 24.092], [8.607, 1.185, 20.722], [10.362, 2.569, 22.699], [1.894, 7.472, 17.054], [3.362, 6.616, 16.448], [5.141, 2.606, 17.097], [5.049, 3.888, 20.642], [10.376, 3.598, 18.826], [4.153, 9.569, 14.769], [10.377, 8.909, 18.706], [8.334, 7.527, 17.118], [6.975, 0.817, 16.749], [3.444, 3.4, 16.542], [10.63, 4.201, 14.017], [2.019, 2.302, 16.996], [9.828, 4.424, 10.583], [6.884, 4.571, 16.879], [4.709, 5.034, 16.492], [1.875, 2.997, 13.244], [3.386, 3.643, 18.71], [3.58, 2.914, 14.855], [0.348, 1.025, 14.089], [8.071, 2.436, 17.059], [8.66, 5.46, 12.598], [3.37, 6.295, 18.795], [5.024, 1.179, 11.167], [3.438, 7.23, 14.802], [0.46, 0.106, 16.277], [8.549, 7.732, 15.386]]}, "notes_on_the_results": {"known_limit": "Where our DFT code holds a lanthanide's 4f shell in the core, it uses pslibrary's PAW files with an added f projector. That projector was set by agreement with VASP, so a repeat in VASP isn't wholly independent. "}, "run_times": ["melt and quench of 2 cells with the learned potential PET-MAD, 64 runs (170 atoms): 2,180 to 5,684 s each on 4 vCPUs (AMD EPYC, Intel Xeon).", "r²SCAN relaxation in our DFT code, 128 runs (170 atoms): 143 to 1,262 s each on 16 vCPUs (AMD EPYC, Intel Xeon).", "HSE06 single point in our DFT code, 4 runs (170 atoms): 430 to 771 s each on 16 vCPUs (AMD EPYC, Intel Xeon)."]}